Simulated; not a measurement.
{"formula": "USi2", "space_group": "I4_1/amd", "property": "relaxed structure and ground state", "method": {"name": "LDA", "program": "dft", "in_general": "The crystal is relaxed with density functional theory in a plane-wave PAW code, using LDA, the local density approximation, with spin. DFT starts from a learned potential's guess (PET-MAD or PET-OMat) where that lies near the starting structure, and from the starting structure too where the guess goes far. A few collinear magnetic orders are tried wherever a moment survives, and the relaxation keeps the starting symmetry unless such an order lowers it. All this is at 0 K, for perfectly ordered crystals, without zero-point energy, spin–orbit coupling, a Hubbard U or long-range dispersion forces.", "caveats": ["The moments on uranium are the spins alone, without the orbital moment, which opposes the spin and is usually as large or larger. The real moments on uranium, and their order, may be quite different, and in many such metals they vanish.", "Spin–orbit coupling, which is left out, splits the 5f bands of uranium, and DFT can miss strong correlation in them, so the real states at the Fermi level may be quite different.", "Its PAW files were made for PBE, and in tests two programs' LDA formation energies typically differed by 0.01 eV per atom, and by 0.02 in oxides.", "Real samples usually lack some of their Si. This is the ideal structure, with none missing."]}, "notes": ["The moments on uranium are the spins alone, without the orbital moment, which opposes the spin and is usually as large or larger. The real moments on uranium, and their order, may be quite different, and in many such metals they vanish.", "Uranium has no stable isotope, so this crystal is radioactive."], "structure": {"origin_choice": 2, "cell": {"a": 3.837, "c": 13.936}, "sites": [["U", "4a", 0, 0.75, 0.125], ["Si", "8e", 0, 0.25, 0.2933]], "relaxed_in": "LDA", "starting_structure": "a calculated one from the Materials Project", "before_relaxation": {"space_group": "I4_1/amd", "origin_choice": 2, "cell": {"a": 3.86, "c": 14.062}, "sites": [["U", "4a", 0, 0.75, 0.125], ["Si", "8e", 0, 0.25, 0.2934]]}}, "values": {"volume_Å3_per_atom": 17.1, "density_g_per_cm3": 9.53, "formation_energy_eV_per_atom": -0.265, "band_gap_eV": 0.0, "magnetic_order": "antiferromagnetic", "net_spin_moment_μB_per_formula_unit": 0.0, "largest_atomic_spin_moment_μB": 1.15}, "notes_on_the_results": {"notes": ["Relaxed USi₂: space group I4_1/amd, 6 atoms in the primitive cell, 17.10 Å³ per atom, 9.53 g/cm³", "Neighbours: U has 12 Si (8 at 2.94 and 4 at 3.03 Å). Si has 3 Si (2 at 2.27 and 1 at 2.28 Å) and 6 U (4 at 2.94 and 2 at 3.03 Å). The shortest U–U distance is 3.84 Å.", "Formation energy: −0.265 eV per atom, from α-U (space group Cmcm) and Si (space group Fd-3m).", "Magnetism: antiferromagnetic, with no net moment. Spins are parallel out to 3.84 Å, and opposed in all of the U–U pairs at 3.98 Å and in none at 5.43 Å. The spins form alternating (001) layers, 3.5 Å apart. The moments within atomic spheres, whose radii are about 0.4 of each atom's shortest bond and so grow with it, are U ±1.15 μB. A first search missed these moments, which only some starts reach. DFT often gives such a metal moments that the real one lacks, so these may not be real.", "This is the lowest state found from nine collinear starts. On the structure relaxed from parallel spins, rougher runs with fewer k-points give the states these energies in meV per U, by the share of U–U pairs that are opposed: this order (none at 3.83 Å and all at 3.96 Å), −16.1; all at 3.83 Å and half at 3.96 Å, −8.7; half at 3.83 Å and 3/4 at 3.96 Å (0.8 μB on U), −3.9; no moments, 0. With each relaxed and with the full k-points, this state lies 17.1 meV per U below the state without moments.", "Band gap (LDA): none, so it is a metal. The density of states at the Fermi level, averaged over about 0.1 eV, is 1.29 per eV per atom. Spin–orbit coupling, which is left out, splits the 5f bands of uranium, and DFT can miss strong correlation in them, so the real states at the Fermi level may be quite different."]}, "run_times": {"this_calculation": ["LDA single point, 13 runs: from 2 s (6 atoms, 400 k-points, light settings) to 32 s (6 atoms, 972 k-points, spin-polarised) on 4 vCPUs (AMD EPYC), summing to 2.1 min.", "LDA single point, 2 runs (12 atoms, 288 k-points, spin-polarised, light settings): 10 to 13 s each on 16 vCPUs (AMD EPYC).", "LDA relaxation, 3 runs (6 atoms, 400 k-points, 5 steps): from 9 s to 36 s (spin-polarised) on 4 vCPUs (AMD EPYC), summing to 62 s.", "LDA single point with band energies (6 atoms, 972 k-points, bands at 184 k-points, spin-polarised): 41 s on 4 vCPUs (AMD EPYC).", "Together these used 22 vCPU-minutes."]}}